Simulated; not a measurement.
{"formula": "BiNiSc2O6", "space_group": "R3", "property": "Bader charges", "method": {"name": "r²SCAN+U (U = 2.4 eV on Ni), with Bader's analysis of the density", "program": "our DFT code", "known_error": "In our tests on over 100 crystals, our DFT code's and VASP's mean charges of an element differed by 0.01 e in the median, and by about 0.3 e at most, in perchlorates, where our DFT code's match a calculation with all the electrons."}, "notes": ["A Bader charge is not an oxidation state: in a salt it's usually smaller, and in an alloy it also counts how the atoms share the space.", "Our own script averages the atoms' charges, and gives any maximum of the density on a bond between two like atoms of a non-metal or metalloid to those atoms.", "The values leave out spin–orbit coupling.", "The remaining notes are on the crystal's structure and ground state.", "In our tests on oxides of divalent Mn or Ni, the gap in r²SCAN with a U was mostly too narrow, by up to 1.8 eV.", "r²SCAN+U can choose the wrong magnetic order, or give one to a crystal that really has none."], "values": {"mean_charges_e": {"Bi": 2.11, "Ni": 1.35, "Sc": 2.1, "O": -1.28}, "mean_basin_volumes_Å3": {"Bi": 15.8, "Ni": 9.6, "Sc": 8.5, "O": 13.3}}, "structure": {"cell": {"a": 5.413, "c": 14.401}, "sites": [["Bi", "3a", 0, 0, 0], ["Ni", "3a", 0, 0, 0.4884], ["Sc", "3a", 0, 0, 0.2792], ["Sc", "3a", 0, 0, 0.7883], ["O", "9b", 0.0058, 0.6986, 0.886], ["O", "9b", 0.0279, 0.3, 0.389]], "relaxed_in": "r²SCAN+U (U = 2.4 eV on Ni)", "starting_structure": "a calculated one from the Alexandria database"}, "ground_state": {"method": "r²SCAN+U", "program": "our DFT code", "energy_above_hull_meV_per_atom": 114, "magnetic_order": "antiferromagnetic"}, "run_times": {"this_property": ["Our DFT code, r²SCAN+U single point with Bader charges (20 atoms, 400 k-points, spin-polarised): 79 s on 16 vCPUs (AMD EPYC)."]}}